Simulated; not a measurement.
{"formula": "RhV2Te6", "space_group": "C2/m", "property": "relaxed structure and formation energy", "method": {"name": "r²SCAN+rVV10", "program": "dft", "known_error": "On layered crystals in our tests, it missed measured formation enthalpies by 0.08 eV per atom and volumes by 1.9% on average. Its competing phases and elements may have used any of our builds. Put on one zero, their energies agreed within 0.13 meV per atom in nine of ten, but about one magnetic run in fifty ended in another state."}, "notes": ["The values with spin–orbit coupling rest on a further run, with no atom moved and the spins started along c. All the others leave it out.", "The hull is built from a list of measured and predicted phases of these elements, in the same method. Most of those were relaxed by a learned potential and then loosely by DFT, which in a few left the potential's cell as it was.", "In our tests the cohesive energies of 22 transition metals missed by 0.4 eV per atom on average, and a compound carries its elements' errors in proportion.", "The states at the Fermi level are averaged over about 0.1 eV.", "A label such as Te1 counts that element's sites, in the structure's order.", "The formation energy is relative to fcc Rh, bcc V and trigonal Te.", "Our list of phases has no other structure of this formula, so none was compared.", "r²SCAN+rVV10 can give a metal moments that are too large, or that the real one lacks, and can choose the wrong order."], "structure": {"cell": {"a": 14.173, "b": 3.801, "c": 9.061, "beta": 109.62}, "sites": [["Rh", "2a", 0, 0, 0], ["V", "4i", 0.3598, 0, 0.7072], ["Te", "4i", 0.01, 0, 0.3059], ["Te", "4i", 0.2868, 0, 0.3757], ["Te", "4i", 0.363, 0, 0.9917]], "relaxed_in": "r²SCAN+rVV10", "before_relaxation": {"source": "a calculated one from the Open Quantum Materials Database", "space_group": "C2/m", "cell": {"a": 14.424, "b": 3.735, "c": 9.242, "beta": 111.37}, "sites": [["Rh", "2a", 0, 0, 0], ["V", "4i", 0.36, 0, 0.7087], ["Te", "4i", 0.0102, 0, 0.3034], ["Te", "4i", 0.2887, 0, 0.3794], ["Te", "4i", 0.3601, 0, 0.9855]]}}, "values": {"formation_energy_eV_per_atom": -0.417, "energy_above_hull_meV_per_atom": 107, "cohesive_energy_eV_per_atom": 3.83, "band_gap_eV": 0.0, "states_at_fermi_level_per_eV_per_atom": 0.24, "unenhanced_sommerfeld_coefficient_mJ_per_K2_per_mol_of_atoms": 0.58, "density_g_per_cm3": 7.01, "volume_Å3_per_atom": 25.55, "magnetic_order": "antiferromagnetic", "kind_of_order_is_decided_in_this_method": true, "net_moment_μB_per_formula_unit": 0.0, "formation_energy_with_spin_orbit_eV_per_atom": -0.414, "band_gap_with_spin_orbit_eV": 0.0, "states_at_fermi_level_with_spin_orbit_per_eV_per_atom": 0.25, "dimensions_of_bonding": 2, "is_polar": false, "nearest_neighbours_Å": {"V–Te": 2.56, "Rh–Te": 2.7}, "neighbours": {"Rh": "6 Te (4 at 2.70 and 2 at 2.73 Å) [RhTe₆ octahedron, angles 80 to 100°]", "V": "6 Te at 2.56 to 2.83 Å [VTe₆ octahedron, uneven bonds, angles 75 to 105°]", "Te1": "2 V at 2.68 Å and 1 Rh at 2.73 Å", "Te2": "3 V (2 at 2.73 and 1 at 2.83 Å)", "Te3": "1 V at 2.56 Å and 2 Rh at 2.70 Å"}, "shortest_distances_of_other_pairs_Å": {"Rh–V": 3.33, "Rh–Rh": 3.8, "V–V": 3.8}, "lowest_mixture_of_other_formulas": [{"formula": "VTe2", "space_group": "Pa-3", "share_of_atoms": 0.667, "formation_energy_eV_per_atom": -0.547, "structure_is_by_analogy": true}, {"formula": "RhTe2", "space_group": "C2/m", "share_of_atoms": 0.333, "formation_energy_eV_per_atom": -0.479, "structure_is_by_analogy": true}], "energy_above_that_mixture_meV_per_atom": 107}, "notes_on_the_results": {"notes": ["DFT reaches this structure both by itself and after a learned potential has taken the relaxation's first steps. No distortion of lower symmetry was looked for, except any that an order of spins or orbitals brings, so the crystal may be unstable against one.", "Through its 6 Te, Rh shares edges with 2 Rh and 4 V. Through its 6 Te, V shares edges with 2 Rh and 4 V.", "The strongest bonds, judged by their lengths, form layers, and the shortest contact between those is Te–Te at 3.62 Å.", "The RhTe₂ in the mixture lies 24 meV per atom below a measured form, which is in space group Pa-3 (COD 4124648).", "Its electrons could fill whole bands, but these overlap the next by at least 0.84 eV."]}, "run_times": {"relaxation_and_ground_state": ["The learned potential PET-OMat, first guess at the structure, which DFT may not use (9 atoms): 12 s on 4 vCPUs (AMD EPYC).", "r²SCAN+rVV10 single point, 2 runs (9 atoms, spin-polarised): 16 s (48 k-points) and 21 s (60 k-points) on 4 vCPUs (AMD EPYC).", "r²SCAN+rVV10 single point, 16 runs (light settings): from 8 s (9 atoms, 225 k-points) to 82 s (18 atoms, 120 k-points, spin-polarised) on 16 vCPUs (AMD EPYC), summing to 7.2 min.", "r²SCAN+rVV10 relaxation, 7 runs (spin-polarised): from 14 s (9 atoms, 60 k-points, 5 steps) to 82 s (18 atoms, 84 k-points, 7 steps) on 16 vCPUs (AMD EPYC), summing to 5.5 min.", "r²SCAN+rVV10 single point with band energies (18 atoms, 216 k-points, bands at 152 k-points, spin-polarised): 95 s on 16 vCPUs (AMD EPYC).", "r²SCAN+rVV10 single point with density of states (18 atoms, 48 k-points, 384-point k-mesh for the density of states, spin-polarised): 42 s on 16 vCPUs (AMD EPYC).", "r²SCAN+rVV10+SOC single point with density of states (18 atoms, 48 k-points, 384-point k-mesh for the density of states): 2.3 min on 16 vCPUs (AMD EPYC).", "Together these used 4.6 vCPU-hours."]}}